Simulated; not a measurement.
{"formula": "BaPdF4", "space_group": "I4/mcm", "property": "core-level shift in X-ray photoemission", "of": {"line": "Ba 3d", "reference": "barium, in space group 229"}, "method": {"name": "r²SCAN without spin–orbit coupling, with a core electron taken out of one atom in a supercell of 48 atoms, and the valence electrons relaxed (ΔSCF). Our own script subtracts the reference crystal's result", "program": "VASP 6.6.1, with our DFT code and pydefect 0.10.1 for a charged supercell's images", "known_error": "Our only tests on halides were five lines of Cl, Br and I, whose shifts lay from 0.3 eV below rough measured ones to 1.7 above them, and in oxides with a gap most shifts were about 1 eV too high."}, "notes": ["The hole leaves the supercell charged. The screening part includes a correction of +0.82 eV for its periodic images, with the electrons' permittivity of 2.6 to 2.7 that our DFT code gives in r²SCAN.", "Counted from the valence band's top, as the known error's measurements of such crystals are too, a shift tells as much of that top as of the atom's charge. Counted from the Fermi level, as most spectra are, the line would lie higher by up to that top's real distance from the conduction band. The top is r²SCAN's, whose error differs between kinds of state, so a small shift between two crystals with unlike tops may be the functional's.", "A positive shift is a higher binding energy than the reference's. The initial-state part is from the level's depth in the ground state, and the screening part is positive where the hole is screened less well than in the reference. Satellites, vibrations and surfaces are left out.", "The level's depth is from the crystal's own cell, and the screening part from two runs of the supercell with the same settings, with the hole and without. There the hole's atom is a species of its own, and the others may have softer PAW files.", "The reference was calculated at its measured structure.", "The remaining notes are on the crystal's structure and ground state.", "In our tests on compounds of Rh, Ir, Pd, Pt or Au with oxygen or a halogen, the gap in r²SCAN was typically 30 to 50% narrower than HSE06's, which may itself be too wide."], "structure": {"cell": {"a": 6.181, "c": 10.881}, "sites": [["Ba", "4a", 0, 0, 0.25], ["Pd", "4d", 0, 0.5, 0], ["F", "16l", 0.1611, 0.6611, 0.128]], "relaxed_in": "r²SCAN", "starting_structure": "a calculated one from the Materials Project"}, "values": {"binding_energy_from_the_valence_band_top_eV": 779.07, "binding_energy_shift_eV": -1.43, "initial_state_part_eV": -4.1, "screening_part_eV": 2.66, "counted_from": "the valence band's top", "reference_counted_from": "the Fermi level"}, "ground_state": {"method": "r²SCAN", "program": "our DFT code", "energy_above_hull_meV_per_atom": 0, "magnetic_order": "none"}, "run_times": {"this_property": ["Our DFT code, r²SCAN DFPT permittivity and Born charges with their ground state (12 atoms, 5×5×5 k-mesh, 5×5×5 k-mesh for the density and further k-points of its own for the field's response): 13 s on 16 vCPUs (AMD EPYC).", "pydefect, image-charge correction: 2 s on 4 vCPUs (Intel Xeon).", "Its runs, timed or not, include those on its reference."]}}